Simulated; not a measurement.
{"material": "amorphous Hf₆₀La₂₇Si₁₃ oxide", "nominal_atomic_percent": {"Hf": 20.94, "La": 9.42, "O": 65.1, "Si": 4.54}, "how_its_cells_were_made": "The learned potential PET-MAD-S 1.6 cooled 6 melts of about 101 atoms (starting temperature 4400 to 4500 K) at 96 to 99 K/ps, with its pressure corrected to DFT's, to 45% of their starting temperature, and then to 300 K in a few ps. VASP, in r²SCAN+rVV10 without spin, then relaxed each glass's atoms and volume at 0 K. Springs kept the hot anions from pairing. So fast a quench leaves more disorder than a real glass has, and the composition may really crystallise or unmix.", "cells": 6, "density": {"method": "The volume that VASP's r²SCAN+rVV10 gave after the learned potential's quench.", "known_error": "It was 4% from the measured density (root mean square) in 45 oxide glasses and dense films.", "g_per_cm3": 7.55}, "thermal_conductivity": {"method": "Calculated by the harmonic theory of Allen and Feldman, in r²SCAN+rVV10 without spin, by our plane-wave PAW DFT code. That relaxed each cell's atoms again at its volume, to 0.003 eV/Å, and found its force constants by perturbation theory, at 500 eV and Γ. They were interpolated to 4×4×4 wavevectors, with the long-ranged forces of the Born charges. A mode's diffusivity sums its couplings to the others by the heat flux, and we gave that sum's delta function a Gaussian's standard deviation of 1 to 1.1 meV, which is four spacings of the lower half of the modes. The modes have Bose–Einstein statistics, and the structure is frozen at every temperature. Anharmonicity, the long free paths of sound waves, any electrons' heat and a film's interfaces are left out.", "known_error": "It usually reads low, and it failed its check on films. For about 55 bulk oxide glasses at room temperature, it gave a median 0.8 of the measured value, and 0.65 to 1.1 for eight in ten. About a quarter of those were measured as diffusivities, which we multiplied by our own heat capacities. For 19 oxide and nitride films the median was 0.8 too, but that range was 0.5 to 1.6, and it predicted the changes between one laboratory's films no better than assuming none. In–Zn and In–Ga–Zn oxides read 0.45 to 0.75, and no oxide of Hf or Zr could be checked. Other temperatures are nearly unchecked, and the cold values can be much lower still, as Si₃N₄'s was at 100 K.", "numerical_tests": "In tests on three to fourteen oxide cells each, other k-points, a higher cutoff or HSE06 moved the value at 300 K by under 2%. Twice the atoms moved Al₂O₃'s by 2%, and SiO₂'s by −1 ± 8%. VASP's force constants, with our own sum, agreed within 3% in two cells.", "cautions": ["Some of these results are doubtful; see the notes after them."], "at_300_k_w_per_m_k": 0.727, "its_standard_error_over_the_cells": 0.01, "by_cell_at_300_k_w_per_m_k": {"1": 0.763, "2": 0.755, "3": 0.697, "4": 0.73, "5": 0.725, "6": 0.692}, "thermal_diffusivity_at_300_k_mm2_per_s": 0.317, "by_temperature_w_per_m_k": {"100 K": 0.386, "150 K": 0.516, "200 K": 0.611, "250 K": 0.679, "300 K": 0.727, "400 K": 0.787, "500 K": 0.819, "600 K": 0.839}, "notes_on_the_results": {"cautions": ["In cells 1, 2, 5 and 6, some interpolated modes away from Γ are imaginary, and are left out."]}}, "minimum_thermal_conductivity": {"method": "Cahill and Pohl's formula, for comparison, with the speeds of sound from Voigt's averages of VASP's r²SCAN+rVV10 elastic constants. For those a learned potential proposed how the ions follow a strain.", "known_error": "For about 75 oxides and nitrides, the value at 300 K was a median 1.0 times the measured one, and 0.7 to 1.6 for eight in ten. Such cells' Young's moduli average about a fifth under the measured ones, so the speeds are probably a tenth low.", "longitudinal_and_transverse_speeds_km_per_s": [4.52, 2.34], "at_300_k_w_per_m_k": 0.82, "at_high_temperature_w_per_m_k": 0.89}, "thermodynamics": {"method": "Our harmonic sums over the same r²SCAN+rVV10 modes of our DFT code, at constant volume.", "known_error": "They weren't checked against measurements. They leave out anharmonicity, expansion, the glass transition and the configurational entropy.", "heat_capacity_j_per_g_k": {"100 K": 0.136, "150 K": 0.197, "200 K": 0.243, "250 K": 0.278, "300 K": 0.304, "400 K": 0.337, "500 K": 0.356, "600 K": 0.368}, "vibrational_entropy_at_300_k_j_per_k_and_mole_of_atoms": 21.2, "zero_point_energy_mev_per_atom": 67.6}, "vibrations": {"method": "Our sums over the same harmonic r²SCAN+rVV10 modes and Allen–Feldman diffusivities of our DFT code, with the cells pooled. A participation ratio is 1 where all atoms share a mode's energy equally.", "known_error": "They weren't checked against measurements. In four cells of various glasses, VASP's wavenumbers agreed within about 5 cm⁻¹ (root mean square). So small a cell describes the lowest band poorly, and overstates a localised mode's participation ratio.", "columns": ["per cent of the modes", "their mean diffusivity in mm²/s", "per cent of the conductivity at 300 K", "their mean participation ratio at Γ", "per cent of the infrared intensity at Γ, by the Born charges of every cell"], "by_wavenumber_per_cm": {"0 to 100": [11.6, 0.517, 24.7, 0.23, 1.2], "100 to 200": [19.8, 0.342, 27.1, 0.31, 6.2], "200 to 300": [15.6, 0.243, 14.0, 0.36, 17.8], "300 to 400": [13.5, 0.282, 12.6, 0.33, 24.7], "400 to 500": [12.2, 0.274, 9.6, 0.3, 16.9], "500 to 600": [11.3, 0.277, 7.6, 0.29, 13.7], "600 to 700": [5.7, 0.275, 3.1, 0.23, 5.4], "700 to 800": [4.2, 0.15, 1.0, 0.13, 2.8], "800 to 900": [2.6, 0.038, 0.1, 0.04, 3.3], "900 to 1000": [2.6, 0.078, 0.2, 0.05, 5.7], "1000 to 1100": [0.9, 0.09, 0.1, 0.05, 2.3]}}, "dielectric_response": {"method": "Perturbation theory in r²SCAN+rVV10 by our DFT code, on a shifted 2×2×2 mesh, with the ions' part from the harmonic modes at Γ. One soft mode can dominate that part in a cell, so these are medians over every cell.", "known_error": "These weren't themselves checked against measurements. In 356 oxide cells both constants were a median 2% above those of a method in VASP, whose static constant erred by about 25% against measured oxides. That one was 1.6 to 1.8 times too high for five of nine films with much La or Zr, and only 0.4 to 0.6 of the four highest measured constants, those of Nb₂O₅, SrTa₂O₆, LaLuO₃ and a bismuth borate.", "electronic_dielectric_constant": 3.99, "static_dielectric_constant": 18.7, "mean_born_charges_e": {"Hf": 4.83, "La": 4.19, "O": -2.41, "Si": 3.34}}, "run_times": ["r²SCAN+rVV10 relaxation, perturbation theory with a field and Allen–Feldman sums in our DFT code, 6 runs (98 to 103 atoms): 810 to 1,098 s each on 16 vCPUs (AMD EPYC)."]}